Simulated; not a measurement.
{"formula": "Nb4WIr5", "space_group": "P4/mmm", "property": "Mössbauer parameters", "of": {"nucleus": "193Ir"}, "method": {"name": "r²SCAN", "program": "dft", "known_error": "These runs use's own PAW data, which differ from the ground state's."}, "notes": ["Spin–orbit coupling is left out, which can move the gradients at and beside W and Ir. In our tests it moved some heavy elements' by next to nothing, and Bi's in Bi₂Se₃ by over half."], "caution": "Some of these results are doubtful; see the notes after them.", "values": {"sites": {"Ir1": {"isomer_shift_mm_per_s": 1.14, "quadrupole_splitting_mm_per_s": 1.66, "Vzz_1e21_V_per_m2": 10.8, "asymmetry": 0, "Vzz_axis": "along c"}, "Ir2": {"isomer_shift_mm_per_s": 0.87, "quadrupole_splitting_mm_per_s": -0.14, "Vzz_1e21_V_per_m2": -0.91, "asymmetry": 0, "Vzz_axis": "along c"}, "Ir3": {"isomer_shift_mm_per_s": 1.15, "quadrupole_splitting_mm_per_s": 0.97, "Vzz_1e21_V_per_m2": 6.31, "asymmetry": 0, "Vzz_axis": "along c"}}, "mean_isomer_shift_mm_per_s": 1.04}, "structure": {"cell": {"a": 2.836, "c": 19.445}, "sites": [["Nb", "2g", 0, 0, 0.1998], ["Nb", "2g", 0, 0, 0.3998], ["W", "1a", 0, 0, 0], ["Ir", "1d", 0.5, 0.5, 0.5], ["Ir", "2h", 0.5, 0.5, 0.0957], ["Ir", "2h", 0.5, 0.5, 0.2997]], "relaxed_in": "r²SCAN", "starting_structure": "a calculated one from the Alexandria database"}, "ground_state": {"method": "r²SCAN", "program": "dft", "energy_above_hull_meV_per_atom": 25, "magnetic_order": "none"}, "notes_on_the_results": {"notes": ["The parameters are for atoms at rest. Velocities are for the γ ray of 73 keV. The splitting has the sign of eQVzz, for the ground level's tabulated quadrupole moment Q of +751 mb (Stone, IAEA, INDC(NDS)-0833, 2021). A site's number counts its element's sites in the structure's order.", "At Ir2, a coarser mesh of k-points changes the quadrupole splitting by 0.03 mm/s.", "At Ir3, a coarser mesh of k-points changes the quadrupole splitting by 0.06 mm/s.", "By Löwdin's projections in the DFT code, Ir1's d orbitals hold 7.92 electrons, and dxy + dx²−y² − (dxz + dyz)/2 − dz² is 0.00, with z along the axis of Vzz; Ir2's d orbitals hold 7.89 electrons, and dxy + dx²−y² − (dxz + dyz)/2 − dz² is 0.00, with z along the axis of Vzz; Ir3's d orbitals hold 7.90 electrons, and dxy + dx²−y² − (dxz + dyz)/2 − dz² is +0.02, with z along the axis of Vzz. These counts move charge from anions to cations, so they compare only between sites with like neighbours, and to about 0.03 electron. A positive imbalance makes Vzz more positive, but uneven p orbitals, which aren't counted, often outweigh it.", "The isomer shift is against Ir metal, from the density at the nucleus by a straight line that is fitted to the measured shifts of 7 sites. So few sites make the known error itself unsure, and five of them are complex ions, which we calculated in salts of our own choice."]}, "run_times": {"this_property": ["r²SCAN single point with electric field gradients (10 atoms, 2,400 k-points): 2.6 min on 4 vCPUs (Intel Xeon).", "r²SCAN single point with electric field gradients on a coarser k-mesh as a check (10 atoms, 1,296 k-points): 56 s on 4 vCPUs (Intel Xeon).", "r²SCAN single point (10 atoms, 576 k-points): 28 s on 4 vCPUs (AMD EPYC).", "Together these used 16 vCPU-minutes."]}}